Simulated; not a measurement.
{"formula": "AcGaHfO5", "space_group": "C2/c", "property": "effective masses", "method": {"name": "r²SCAN without spin–orbit coupling or phonons, as the bare bands' conductivity masses, averaged over each edge's carriers at 300 K", "program": "The DFT code and BoltzTraP2 26.3.1", "known_error": "In our tests against HSE06 with spin–orbit coupling, r²SCAN's mean masses were 8% off for the electrons of 12 semiconductors and 13% off for the holes of nine, which were mostly too light."}, "notes": ["A carrier's mass is the harmonic mean over directions.", "The distance to the next band is the least at one k-point, among the states within 0.1 eV of the edge.", "Spin–orbit coupling on its heavy atoms can change the masses markedly.", "Coordinates of k are in the reciprocal axes of the conventional cell.", "The remaining notes are on the crystal's structure and ground state.", "The gap in r²SCAN is typically 20 to 30% too narrow, by our tests."], "caution": "Some of these results are doubtful; see the notes after them.", "structure": {"cell": {"a": 6.937, "b": 9.499, "c": 7.511, "beta": 111.66}, "sites": [["Ga", "4e", 0, 0.3168, 0.25], ["Ac", "4e", 0, 0.6663, 0.25], ["Hf", "4a", 0, 0, 0], ["O", "4e", 0, 0.9234, 0.25], ["O", "8f", 0.104, 0.2047, 0.1052], ["O", "8f", 0.1866, 0.4392, 0.4212]], "relaxed_in": "r²SCAN", "starting_structure": "a calculated one from the Alexandria database"}, "values": {"electron_mass_mₑ": 0.41, "electron_masses_by_direction_mₑ": {"along b": 0.38, "at 3° from the normal to the bc plane": 0.4, "at 3° from c": 0.44}, "electron_density_of_states_mass_mₑ": 0.4, "effective_density_of_conduction_states_at_300_K_per_cm3": 6.3e+18, "conduction_bottom_at": "Γ", "distance_to_the_next_conduction_band_eV": 0.97, "hole_mass_mₑ": 2.9, "hole_masses_by_direction_mₑ": {"at 10° from [101]": 1.9, "at 5° from [10−1]": 2.7, "along b": 8.1}, "hole_density_of_states_mass_mₑ": 7.3, "effective_density_of_valence_states_at_300_K_per_cm3": 5e+20, "valence_top_at": "near k = (0.29, 0, −0.22)", "distance_to_the_next_valence_band_eV": 0.0}, "ground_state": {"method": "r²SCAN", "program": "dft", "energy_above_hull_meV_per_atom": 14, "magnetic_order": "none"}, "notes_on_the_results": {"notes": ["With spin–orbit coupling the valence top is at Γ, so the holes' masses may differ from these."]}, "run_times": {"this_property": ["r²SCAN single point with band energies, 5 runs (16 atoms, 45 k-points): from 15 s (bands at 72 k-points) to 62 s (bands at 320 k-points) on 16 vCPUs (Intel Xeon), summing to 3.2 min.", "r²SCAN single point with band energies, 2 runs (16 atoms, 45 k-points): 17 s (bands at 1 k-point) and 42 s (bands at 28 k-points) on 4 vCPUs (Intel Xeon).", "BoltzTraP2, band interpolation and Boltzmann transport (16 atoms, 7 bands, 614 irreducible k-points): 29 s on 4 vCPUs (Intel Xeon).", "Together these used 57 vCPU-minutes."]}}